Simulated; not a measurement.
{"formula": "BaSr2Cr2O8", "space_group": "C2", "property": "Bader charges", "method": {"name": "r²SCAN+U (U = 1 eV on Cr), with Bader's analysis of the density", "program": "our DFT code", "known_error": "In our tests on over 100 crystals, our DFT code's and VASP's mean charges of an element differed by 0.01 e in the median, and by about 0.3 e at most, in perchlorates, where our DFT code's match a calculation with all the electrons."}, "notes": ["A Bader charge is not an oxidation state: in a salt it's usually smaller, and in an alloy it also counts how the atoms share the space.", "Our own script averages the atoms' charges, and gives any maximum of the density on a bond between two like atoms of a non-metal or metalloid to those atoms.", "The remaining notes are on the crystal's structure and ground state.", "r²SCAN+U can choose the wrong magnetic order, or give one to a crystal that really has none.", "With a U, an order of the d orbitals can distort a crystal far more than it really does."], "caution": "The crystal's structure or ground state is in some doubt; see the notes after the results.", "values": {"mean_charges_e": {"Ba": 1.63, "Sr": 1.66, "Cr": 2.07, "O": -1.14}, "mean_basin_volumes_Å3": {"Ba": 22.6, "Sr": 16.4, "Cr": 7.4, "O": 14.5}}, "structure": {"cell": {"a": 9.695, "b": 5.607, "c": 7.567, "beta": 115.17}, "sites": [["Ba", "2a", 0, 0, 0], ["Sr", "4c", 0.2042, 0.0135, 0.6134], ["Cr", "4c", 0.0916, 0.511, 0.7741], ["O", "4c", 0.0181, 0.2647, 0.3136], ["O", "4c", 0.0205, 0.7559, 0.3153], ["O", "4c", 0.1734, 0.5322, 0.0204], ["O", "4c", 0.2258, 0.5072, 0.6852]], "relaxed_in": "r²SCAN+U (U = 1 eV on Cr)", "starting_structure": "a calculated one, made by putting other elements into a structure from the Materials Project or the Crystallography Open Database and relaxing it with the learned potential PET-OMat"}, "ground_state": {"method": "r²SCAN+U", "program": "our DFT code", "energy_above_hull_meV_per_atom": 1, "magnetic_order": "ferromagnetic", "kind_of_order_is_decided_in_this_method": false}, "notes_on_the_results": {"notes": ["The remaining notes are on the crystal's structure and ground state.", "The crystal's relaxation began in space group R-3m with 13 atoms in the primitive cell, and didn't keep that symmetry.", "The magnetic order is undecided, since the lowest states are too close to rank with confidence.", "The gap depends on the order: in r²SCAN+U and on the same k-points, another state, with opposed spins and no net moment, has a gap that is 0.12 eV wider.", "In our tests on oxides of tetravalent or pentavalent Cr, so narrow a gap in r²SCAN with a U was typically a quarter of HSE06's. So it may be several times too narrow, though the only one that we could set against measurement was too wide."]}, "run_times": {"this_property": ["Our DFT code, r²SCAN+U single point with Bader charges (13 atoms, 240 k-points, spin-polarised): 34 s on 16 vCPUs (AMD EPYC)."]}}